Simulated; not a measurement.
{"formula": "Y2Ni4CuAs3", "space_group": "P-4m2", "property": "plasma frequency and Fermi velocity", "method": {"name": "r²SCAN", "program": "The DFT code and BoltzTraP2 26.3.1", "known_error": "In our tests on 28 metals, its plasma frequencies missed the measured ones by 13% in the median and were mostly too high, most of all in the magnets Fe and FeSn, at 1.7 and 2.6 times the measured."}, "notes": ["BoltzTraP2 interpolated the bands from 324 irreducible k-points. The sums over the Fermi surface are at 300 K, without spin–orbit coupling. The plasma frequency is Drude's, unscreened. All electrons are taken to have one mean free path λ, which isn't calculated. Correlations that make electrons heavier are left out."], "structure": {"cell": {"a": 4.02, "c": 9.506}, "sites": [["Y", "2g", 0, 0.5, 0.249], ["Ni", "1a", 0, 0, 0], ["Ni", "1b", 0.5, 0.5, 0], ["Ni", "2g", 0, 0.5, 0.6252], ["Cu", "1c", 0.5, 0.5, 0.5], ["As", "1d", 0, 0, 0.5], ["As", "2g", 0, 0.5, 0.8657]], "relaxed_in": "r²SCAN", "starting_structure": "a calculated one from the Alexandria database"}, "values": {"plasma_frequency_eV": 3.63, "rms_fermi_velocity_1e5_m_per_s": 4.01, "resistivity_times_mean_free_path_1e-16_ohm_m2": 16.0, "lowest_plasma_frequency_eV": 2.5, "highest_plasma_frequency_eV": 4.07, "resistivity_times_mean_free_path_along_best_axis_1e-16_ohm_m2": 12.7, "resistivity_times_mean_free_path_along_worst_axis_1e-16_ohm_m2": 34.0}, "ground_state": {"method": "r²SCAN", "program": "dft", "energy_above_hull_meV_per_atom": 34, "magnetic_order": "none"}, "notes_on_the_results": {"notes": ["The plasma frequency is 4.07 eV in the ab plane and 2.50 along c, with a root mean square of 3.63. On their own k-mesh, these sums have 0.48 states per eV and atom at the Fermi level.", "The resistivity times λ is 12.7 × 10⁻¹⁶ Ω m² in the ab plane and 34.0 along c, with a harmonic mean of 16.0."]}, "run_times": {"this_property": ["r²SCAN single point with band energies (10 atoms, 294 k-points, bands at 60 k-points): 25 s on 4 vCPUs (AMD EPYC).", "r²SCAN single point with band energies, 4 runs (10 atoms, 294 k-points): from 12 s (bands at 135 k-points) to 35 s (bands at 320 k-points) on 16 vCPUs (AMD EPYC), summing to 94 s.", "BoltzTraP2, band interpolation and Boltzmann transport, 3 runs (10 atoms, 6 bands): from 5 s (324 irreducible k-points) to 7 s (135 irreducible k-points) on 4 vCPUs (Intel Xeon), summing to 18 s.", "Together these used 28 vCPU-minutes."]}}